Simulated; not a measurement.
{"formula": "RuGe", "space_group": "P2_13", "property": "point defect", "of": {"defect": "As on Ge's site"}, "method": {"name": "r²SCAN supercell at one k-point, searched from several starting structures in PBEsol, corrected for its size, and set against HSE06's band edges", "program": "VASP 6.6.1, with our DFT code for the band edges and the permittivity, and pydefect 0.10.1 for the correction", "known_error": "Twenty donors' levels were 0.15 eV from measured ones on average, but the seven deeper than 0.1 eV were 0.4 off and the worst 1.4; formation energies were 0.5 eV off for Schottky and Frenkel pairs, nearly all in halides, and a like calculation of neutral oxygen vacancies was 0.8 eV off."}, "notes": ["Charges from +1 to −1 were calculated, in a supercell of 64 atoms whose images lie 9.7 Å apart. There, at one mean-value k-point, away from Γ, VASP relaxed eight defect structures with PBEsol, and then, with r²SCAN, the best at each charge that the defect held. A relaxation stops, often at its first step in the second functional, once it is predicted to gain under 4 meV more in the first or 8 meV in the second, and that gain is counted. One that runs out of steps may have up to 50 meV left. The size correction (after Kumagai and Oba) uses a static permittivity of 54, from our DFT code's perturbation theory with r²SCAN. That functional gives this crystal a direct gap of only 0.29 eV, so the permittivity is a rough one, from a coarse k-mesh that avoids the points of high symmetry.", "Only the nearest neighbours are listed, so longer bonds may be left out.", "The remaining notes are on the crystal's structure and ground state.", "In an intermetallic compound, boride, carbide or silicide of a transition metal, the gap in r²SCAN can be too wide as well as too narrow."], "caution": "Some of these results are doubtful; see the notes after them.", "structure": {"cell": {"a": 4.854}, "sites": [["Ru", "4a", 0.3727, 0.3727, 0.3727], ["Ge", "4a", 0.6639, 0.6639, 0.6639]], "relaxed_in": "r²SCAN", "starting_structure": "a calculated one from the Materials Project"}, "values": {"host_band_gap_eV": 0.61, "stable_charges": [1, 0], "further_charges_may_be_stable": true, "transition_levels": [{"charges": "+1/0", "above_valence_band_eV": null, "below_conduction_band_eV": null}], "formation_energy_with_fermi_level_at_valence_band_top_eV": {"+1": 0.14, "0": null}, "formation_energy_with_fermi_level_in_mid_gap_eV": 0.44, "growth_for_these_energies": {"favours_the_defect": "most", "chemical_potentials_from_elements_at_0_K_eV": {"As": -0.68, "Ge": -0.54}, "in_equilibrium_with": ["the phases into which the crystal would decompose, in its place", "elemental Ru", "solid RuAs₂ from the Materials Project"]}}, "ground_state": {"method": "r²SCAN", "program": "our DFT code", "energy_above_hull_meV_per_atom": 7, "magnetic_order": "none"}, "notes_on_the_results": {"notes": ["Aligned by the mean electrostatic potential, HSE06's valence-band top lies 0.24 eV below r²SCAN's, and its conduction-band bottom 0.19 eV above r²SCAN's, whose gap is 0.19 eV with the supercell's settings. Unless it is said below, a deep level stays put while those edges move, so its depth changes by that edge's shift.", "The level (+1/0) isn't settled: at a charge of 0, no state was found that holds its electron, but with a calculated band mass of 20 free-electron masses that would be bound too tightly for a hydrogen-like model. It isn't known whether the defect can turn negative.", "At a charge of +1, it has 7 Ru at 2.42 to 2.82 Å, where Ge had 7 Ru at 2.45 to 2.80 Å.", "These energies put the crystal 7 meV per atom above its competing phases of other formulas, which is within the functional's error, so it is taken as level with them, which narrows the chemical potentials' range or fixes them.", "These further numbers aren't settled. With a calculated band mass of 20 free-electron masses, a hydrogen-like model would bind the electron at a charge of 0 by roughly 0.092 eV, though it doesn't hold for so tight an orbit.", "These numbers aren't settled, and are only for information. With the Fermi level at the valence-band top, the formation energy came out at 0.71 eV or less at a charge of 0. A bound isn't a run's energy, but that of the next charge with a weakly bound carrier added.", "The remaining notes are on the crystal's structure and ground state.", "Learned potentials relaxed some other structures of this formula and put them higher, and DFT didn't calculate them, so one may still be lower."]}, "run_times": {"this_property": ["Our DFT code, r²SCAN single point (8 atoms, 5×5×5 k-mesh): 4 s on 4 vCPUs (AMD EPYC 9R45).", "Our DFT code, HSE06 single point with band energies, 4 runs (8 atoms, 128 k-points): from 33 s (bands at 2 k-points) to 2.5 min (bands at 15 k-points) on 16 vCPUs (AMD EPYC), summing to 7.3 min.", "Our DFT code, r²SCAN single point with band energies (8 atoms, 250 k-points, bands at 4 k-points): 8 s on 4 vCPUs (AMD EPYC).", "Our DFT code, r²SCAN DFPT permittivity and Born charges with their ground state (8 atoms, 5×5×5 k-mesh): 4.9 min on 4 vCPUs (AMD EPYC).", "Our DFT code, r²SCAN DFPT Γ-point phonons with their ground state (8 atoms, 5×5×5 k-mesh): 17 min on 4 vCPUs (AMD EPYC).", "pydefect, finite-size charge corrections, 7 runs: 2 to 3 s each on 4 vCPUs (AMD EPYC), summing to 18 s.", "Its runs, timed or not, include those on the perfect crystal, and any on an element, but not those behind its hull of competing phases."]}}